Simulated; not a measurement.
{"formula": "Sr(ClO3)2", "space_group": "Fdd2", "property": "elastic stiffness", "method": {"name": "r²SCAN, from the stresses under small strains with the atoms relaxed, at 0 K", "program": "dft", "known_error": "In our tests of r²SCAN on semiconductors and insulators without moments, the bulk modulus was typically 6% from the measured one (167 crystals), and the shear modulus 4%, mostly too high (57)."}, "notes": ["The remaining notes are on the crystal's structure and ground state.", "The gap in r²SCAN is typically 20 to 30% too narrow, by our tests."], "caution": "Some of these results are doubtful; see the notes after them.", "values": {"bulk_modulus_GPa": null, "shear_modulus_GPa": null, "young_modulus_GPa": null, "poisson_ratio": null, "elastically_stable": null, "elastic_constants_GPa": null, "density_g_per_cm3": 3.11}, "measured": ["Measured: density 3.152 g/cm³ (specific gravity).", "Measured: density 3.15 g/cm³ (288 to 298 K).", "Measured: density 3.152 g/cm³ (293 K)."], "structure": {"cell": {"a": 11.528, "b": 12.619, "c": 7.466}, "sites": [["Sr", "8a", 0, 0, 0], ["Cl", "16b", 0.0533, 0.2309, 0.6862], ["O", "16b", 0.0116, 0.368, 0.231], ["O", "16b", 0.0407, 0.1927, 0.1297], ["O", "16b", 0.1224, 0.2088, 0.5243]], "relaxed_in": "r²SCAN", "starting_structure": "a calculated one from the Materials Project"}, "ground_state": {"method": "r²SCAN", "program": "dft", "energy_above_hull_meV_per_atom": 115, "magnetic_order": "none"}, "notes_on_the_results": {"notes": ["A strain of about 1% moves atoms by up to 0.15 Å, too far for the stresses to be taken as linear in it, so there are no reliable elastic constants. The crystal is very soft along that motion, or unstable. Atoms of the site O1, counting that element's sites in the structure's order, move furthest, one of them roughly along [1−10], under the strain ε₂ = −1%, ε₅ = +1.5% (x along a and y in the plane of a and b).", "A linear fit to the stresses all the same gives, in GPa, C₁₁ = 61.1, C₁₂ = 32.3, C₁₃ = 33.5, C₂₂ = 66.5, C₂₃ = 29.5, C₃₃ = 53.1, C₄₄ = 25.5, C₅₅ = 13.2, C₆₆ = 11.0 (atoms relaxed under strains of about 1%, x along a and y in the plane of a and b). Hill's mean of those gives a bulk modulus of 41.0 GPa and a shear modulus of 14.9 GPa. These numbers may be far off, and don't count as results."]}, "run_times": {"this_property": ["r²SCAN relaxation in a fixed cell for the elastic constants, 4 runs (18 atoms, 72 k-points): from 72 s (9 steps) to 4.4 min (10 steps) on 4 vCPUs, summing to 10 min.", "r²SCAN relaxation in a fixed cell for the elastic constants, 2 runs (18 atoms, 72 k-points): 22 s (7 steps) and 51 s (10 steps) on 16 vCPUs (AMD EPYC).", "Together these used 60 vCPU-minutes."]}}